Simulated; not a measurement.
{"property": "core-level binding energies and their shifts (XPS)", "surface": "hydroxylated wurtzite ZnO(0001), with 5.6 bridging OH per nm²", "species": "MeOH (methanol), adsorbed whole. Its O is bonded to 1 Zn of the surface. It donates 1 hydrogen bond. Within the slab 5 Zn–O bonds opened and 2 Zn–O bonds formed.", "structure_from": "r²SCAN+rVV10 in our DFT code relaxed it, after a search with a learned potential. It's the lowest structure found in which the adsorbate stays whole, and its reactions, which may lead lower, weren't searched for. In that functional it lies at -1.31 eV from the clean slab and the free adsorbate.", "series": ["Core levels after adsorption of water and the alcohols, ROH, on hydroxylated wurtzite ZnO(0001), with 5.6 bridging OH per nm², changing the group R", "Core levels after adsorption of MeOH on hydroxylated (0001) faces of semiconductors, changing the compound", "Core levels after adsorption of MeOH on hydroxylated crystalline oxides, changing the oxide"], "slab": "The slab was cut from the bulk crystal, with 4 bilayers, of which the lowest 2 are held. It has one OH for every two top Zn, at places that were sought with the learned potential PET-MAD and ranked in r²SCAN+rVV10. Its back has H on half of the O, which fills its bands. Here its cell has 16 H, 55 O, 48 Zn and C in all, on 1.08 nm², which makes 0.92 of the added species per nm². The slab is undoped, so the field of the crystal's spontaneous polarisation isn't screened by carriers.", "definition": "A binding energy is the energy that takes one electron out of that atom's core shell, with the other electrons relaxed and the nuclei held, as in the main line of an X-ray photoelectron spectrum (XPS). It counts from the clean face's vacuum level, with the substrate's own lines held where they are on the clean face, as spectra are aligned in practice. A measured spectrum counts from the sample's Fermi level, and so lies several eV lower, so it's the distances between the lines here, the substrate's included, that compare with one. A shift is this line less the other, so that a positive one is a higher binding energy. Its initial-state part is the change in the depth of the shell's Kohn–Sham level without a hole, and its final-state part is the rest, which is negative where the hole is better screened. Satellites, multiplets and vibrations are left out.", "method": "Plane-wave PAW DFT in VASP 6.6.1, in r²SCAN, HSE06 and PBEsol, all on that one structure, with a cutoff of 450 eV, real-space projectors, Gaussian smearing of 0.05 eV, the Γ point, and the Coulomb kernel cut off across the vacuum. The PAW files are H, O, Zn and C. Each energy is the difference of two self-consistent total energies, with and without the hole (ΔSCF). The hole is spherical and has no spin, and the rest of the core is frozen. The runs have no spin. The electron leaves the slab. Our own classical correction turns the thin slab, with a hole in every cell, into a thick solid with one hole. It treats the hole as a charge in a layered dielectric (after Komsa and Pasquarello, Phys. Rev. Lett. 110, 095505, 2013), whose permittivity is the slab's own answer to a field in r²SCAN. With a hole the bands' fillings are held, with few or no empty bands, so VASP's warnings of too few bands and of their order are expected. The energy is minimised until a step gains under 3 meV, or for at most 16 steps (twice, if those still gain over 30), in PBEsol from the ground state's orbitals, and then in each other functional from the last one's. That aims at the state which grows out of the ground state, though where the hole pulls an empty level down, electrons can drift into it. Charges are Bader's, from critic2, and count the hole's own. They're only a rough guide to a shift, since a hole makes its atom's basin swell, and the border between two atoms of one element moves easily. So a species' gain of Bader electrons overstates what the hole draws from the slab, most of all where its atom is bonded to the surface. A bond here is a distance within about 0.4 Å of the sum of two covalent radii.", "scale": "The calculation gives only differences, so each functional is made to match one measured line of each element, which no shift depends on: O 1s at 539.9 eV in H2O gas (as given by Ozaki et al., 2016); C 1s at 290.84 eV in CH4 gas (as given by Wang and Chong, 2025); Zn 2p3/2 at 1021.8 eV from the Fermi level in zinc (as given by the X-Ray Data Booklet), with HSE06 made to match r²SCAN on ZnMe2 gas instead. ", "known_errors": "Our lab check was on OH, water and small molecules on oxides, half of them on TiO₂. r²SCAN missed 14 measured shifts between two lines of one element in one sample by 0.30 eV on average, or 11% of their mean size (HSE06 by 0.31 eV and PBEsol by 0.29 eV), and by 1.1 at most, and had the right sign in 14 of the 14 of 0.2 eV or more. It missed 4 distances between lines of unlike elements by 0.34 eV on average, or 0.16% (HSE06 by 0.26 eV and PBEsol by 0.53 eV), and by 0.5 at most. That met our own marks. The scale of Zn is set in a metallic crystal, and carries over to other materials less well. On such scales r²SCAN's binding energies of gases were off from measurements by -0.1 to +0.1 eV for Sn, -1.2 to -0.3 eV for Ti, -1.1 to -0.3 eV for Cr, +0.3 to +0.4 eV for Fe and +0.2 to +0.9 eV for Co (at most 0.3%), and no other element was tested. A distance between such a line and another element's has that error too, and shifts between like compounds should be surer. On the molecules by which we chose the PAW files, r²SCAN's shifts differed on average from those of all-electron PySCF, whose whole core relaxes, by 0.03 eV for O (2%; 8 molecules; 0.05 eV in the final-state part alone), 0.05 eV for C (1%; 10 molecules; 0.03 eV in the final-state part alone) and 0.14 eV for Zn (6%; 3 molecules; 0.29 eV in the final-state part alone). In tests on a few insulators and semiconductors, a line moved by 0.03 eV on average and 0.16 at most with the holes twice as far apart, at the same coverage (21 holes, in PBEsol); by 0.03 eV on average and 0.10 at most with a thicker slab (9 holes, in PBEsol); by 0.01 eV on average and 0.08 at most with a finer k-mesh (15 holes, in PBEsol); by 0.03 eV on average and 0.13 at most with a cutoff of 600 eV and exact projectors (9 holes, in r²SCAN). Between our thin slabs of one compound, the distance of the substrate's own lines from each other varies by up to about 0.4 eV (0.7 in SrTiO₃). No shift of a surface species from a free molecule was checked against measurements, and such a one also has the error of the face's vacuum level. The lines are for this coverage, and include the field of the species in the other cells. In three PBEsol tests outside metals, a quarter of the coverage moved a line by 0.14 to 0.37 eV, or 14 to 27% of the species' change to the vacuum level. A line also depends on its structure: bonds 0.02 Å shorter moved one molecule's Hf 4f by 0.22 eV.", "not_calculated": "The lines of 2 further sorts of atom in or beside the species.", "substrate": {"about": "Its own lines are of a hole on one atom near the clean slab's middle, which is only 5 Å under its outermost atoms, moved by their initial-state shifts to the mean of that element's atoms there.", "doubt": "This polar slab has a field of its own, which tilted the inner levels by about 0.14 eV a bilayer in a PBEsol test of one ending. That lowers the top's lines against the substrate's own by roughly 0.2 eV, which isn't taken out, and can be most of a shift.", "binding_energy_eV": {"Zn 2p3/2": {"r²SCAN": 1024.07, "HSE06": 1024.06, "PBEsol": 1024.09}, "O 1s": {"r²SCAN": 533.28, "HSE06": 533.11, "PBEsol": 533.52}}, "standard_deviation_of_those_atoms'_levels_in_r²SCAN_eV": {"Zn": 0.13, "O": 0.07}, "electronic_permittivity_in_the_slab's_middle_in_r²SCAN": 4.6, "change_of_the_vacuum_level_from_the_clean_face's_in_r²SCAN_eV": 0.47}, "lines": [{"line": "O 1s", "atom": "O1", "which_is": "O in MeOH, bonded to H and C, and to Zn of the surface", "atoms_like_it_with_itself": 1, "bond_lengths_ang": {"H": [1.06], "C": [1.42], "surface Zn": [2.04]}, "hydrogen_bonds": ["donated to O, 1.42 Å from the H"], "height_over_the_clean_face's_outermost_heavy_atom_ang": 0.7, "binding_energy_eV": {"r²SCAN": 536.01, "HSE06": 536.02, "PBEsol": 536.03}, "shifts": [{"from": "the substrate's own line", "eV": {"r²SCAN": 2.74, "HSE06": 2.9, "PBEsol": 2.5}, "initial-state_part_in_r²SCAN_eV": 1.24, "final-state_part_in_r²SCAN_eV": 1.5}, {"from": "free MeOH's O bonded to H and C", "eV": {"r²SCAN": -3.09, "HSE06": -3.08, "PBEsol": -3.15}, "initial-state_part_in_r²SCAN_eV": -0.74, "final-state_part_in_r²SCAN_eV": -2.35}], "in_r²SCAN": {"bader_charge_without_and_with_the_hole_e": [-1.24, -0.73], "species'_gain_of_bader_electrons_with_the_hole": 0.22, "correction_for_the_hole's_images_already_included_eV": 3.1}}, {"line": "C 1s", "atom": "C2", "which_is": "C in MeOH, bonded to 3 H and O", "atoms_like_it_with_itself": 1, "bond_lengths_ang": {"H": [1.09, 1.09, 1.1], "O": [1.42]}, "height_over_the_clean_face's_outermost_heavy_atom_ang": 1.5, "binding_energy_eV": {"r²SCAN": 290.26, "HSE06": 290.34, "PBEsol": 290.12}, "shifts": [{"from": "free MeOH's C bonded to 3 H and O", "eV": {"r²SCAN": -2.24, "HSE06": -2.18, "PBEsol": -2.36}, "initial-state_part_in_r²SCAN_eV": -0.59, "final-state_part_in_r²SCAN_eV": -1.65}], "in_r²SCAN": {"bader_charge_without_and_with_the_hole_e": [0.51, -0.59], "species'_gain_of_bader_electrons_with_the_hole": 0.15, "correction_for_the_hole's_images_already_included_eV": 3.23}}, {"line": "Zn 2p3/2", "atom": "Zn3", "which_is": "surface Zn bonded to 3 O, and to O of the species", "atoms_like_it_with_itself": 1, "bond_lengths_ang": {"O": [1.96, 1.98, 1.98], "species O": [2.04]}, "height_over_the_clean_face's_outermost_heavy_atom_ang": -1.3, "binding_energy_eV": {"r²SCAN": 1024.65, "HSE06": 1024.73, "PBEsol": 1024.59}, "shifts": [{"from": "the substrate's own line", "eV": {"r²SCAN": 0.58, "HSE06": 0.67, "PBEsol": 0.5}, "initial-state_part_in_r²SCAN_eV": 0.38, "final-state_part_in_r²SCAN_eV": 0.2}], "in_r²SCAN": {"bader_charge_without_and_with_the_hole_e": [1.29, 1.87], "correction_for_the_hole's_images_already_included_eV": 2.8}}, {"line": "O 1s", "atom": "O4", "which_is": "surface O bonded to H and 2 Zn", "atoms_like_it_with_itself": 1, "bond_lengths_ang": {"H": [0.97], "Zn": [2.04, 2.04]}, "hydrogen_bonds": ["donated to O, 2.14 Å from the H"], "height_over_the_clean_face's_outermost_heavy_atom_ang": 0.1, "binding_energy_eV": {"r²SCAN": 533.94, "HSE06": 533.86, "PBEsol": 534.03}, "shifts": [{"from": "the substrate's own line", "eV": {"r²SCAN": 0.67, "HSE06": 0.75, "PBEsol": 0.51}, "initial-state_part_in_r²SCAN_eV": -0.26, "final-state_part_in_r²SCAN_eV": 0.93}], "in_r²SCAN": {"bader_charge_without_and_with_the_hole_e": [-1.28, -0.85], "correction_for_the_hole's_images_already_included_eV": 2.94}}, {"line": "Zn 2p3/2", "atom": "Zn5", "which_is": "surface Zn bonded to 5 O", "atoms_like_it_with_itself": 2, "bond_lengths_ang": {"O": [2.02, 2.04, 2.05, 2.17, 2.19]}, "height_over_the_clean_face's_outermost_heavy_atom_ang": -1.1, "binding_energy_eV": {"r²SCAN": 1024.31, "HSE06": 1024.34, "PBEsol": 1024.24}, "shifts": [{"from": "the substrate's own line", "eV": {"r²SCAN": 0.24, "HSE06": 0.28, "PBEsol": 0.15}, "initial-state_part_in_r²SCAN_eV": -0.21, "final-state_part_in_r²SCAN_eV": 0.45}], "in_r²SCAN": {"bader_charge_without_and_with_the_hole_e": [1.36, 1.93], "range_of_the_like_atoms'_initial-state_shifts_from_this_one_eV": [0.0, 0.06], "correction_for_the_hole's_images_already_included_eV": 2.8}}, {"line": "Zn 2p3/2", "atom": "Zn6", "which_is": "surface Zn bonded to 4 O", "atoms_like_it_with_itself": 2, "bond_lengths_ang": {"O": [1.95, 1.97, 2.01, 2.04]}, "height_over_the_clean_face's_outermost_heavy_atom_ang": -1.3, "binding_energy_eV": {"r²SCAN": 1024.37, "HSE06": 1024.42, "PBEsol": 1024.32}, "shifts": [{"from": "the substrate's own line", "eV": {"r²SCAN": 0.29, "HSE06": 0.36, "PBEsol": 0.24}, "initial-state_part_in_r²SCAN_eV": 0.13, "final-state_part_in_r²SCAN_eV": 0.16}], "in_r²SCAN": {"bader_charge_without_and_with_the_hole_e": [1.27, 1.85], "range_of_the_like_atoms'_initial-state_shifts_from_this_one_eV": [0.0, 0.24], "correction_for_the_hole's_images_already_included_eV": 2.79}}], "agreement_of_the_functionals": {"shifts_whose_sign_they_agree_on": 7, "shifts_whose_sign_they_disagree_on": 0, "their_mean_span": "0.19 eV, or 13% of the shifts' mean size"}, "clean_face's_top_atoms'_binding_energies_in_r²SCAN_eV": ["O bonded to H and 3 Zn, 0.0 Å deep: 534.63", "Zn bonded to 5 O, 1.1 Å deep: 1024.53", "Zn bonded to 4 O, 1.4 Å deep: 1024.38", "O bonded to 4 Zn, 1.7 Å deep: 533.29", "O bonded to 4 Zn, 2.1 Å deep: 533.06"], "structure": {"about": "In Å, with z along the outward normal. The atoms with lines are numbered, and the rest of the species and the slab's nearest atoms follow.", "cell_ang": [[11.174, 0.0, 0.0], [-5.587, 9.677, 0.0], [0.0, 0.0, 24.0]], "atoms": ["O1 0.00 0.00 0.00", "C2 1.00 -0.64 0.78", "Zn3 0.36 0.22 -2.00", "O4 -0.85 -4.10 -0.54", "Zn5 0.42 -6.40 -1.78", "Zn6 0.26 -3.16 -1.98", "H 0.77 -0.56 1.84", "H 1.10 -1.70 0.51", "H 1.96 -0.15 0.59", "H -0.90 -0.57 0.06", "H -1.23 -3.39 -0.01", "O -2.04 -1.41 -0.05", "O 1.31 -4.72 -2.52", "O -1.51 0.28 -2.55", "O -1.51 -2.82 -2.80", "O 1.28 -1.48 -2.40", "O 1.35 1.90 -2.37", "H -2.75 -1.15 0.54", "O 1.22 -8.06 -2.62", "Zn -2.22 -4.49 -2.00", "O -1.42 -6.16 -2.65", "O -0.71 -7.89 -0.68", "O 2.32 -6.45 -0.69", "Zn -2.49 -1.36 -1.97", "H -0.81 -7.85 0.27", "H 2.41 -6.53 0.27", "H -0.96 -11.11 0.29", "Zn 3.07 -7.80 -2.05", "Zn -2.28 -7.79 -2.04", "Zn 1.33 1.83 -4.44", "O 0.40 0.20 -5.09", "Zn 1.30 -1.45 -4.44", "Zn 1.32 -4.68 -4.47", "Zn 0.12 -9.54 -1.85"]}, "run_times": ["the ground state of a slab in VASP, in PBEsol and then r²SCAN and then HSE06, with its answer to a field (120 atoms): 3,146 s on 16 vCPUs (AMD EPYC).", "a core hole of a slab in VASP, in PBEsol and then r²SCAN and then HSE06, 6 runs (120 atoms): 1,255 to 1,892 s each on 16 vCPUs (AMD EPYC, Intel Xeon)."]}